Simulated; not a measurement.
{"formula": "Y4N2S3", "space_group": "Pnnm", "property": "point defect", "of": {"defect": "Er on Y's site", "site": ["Y", "4g", 0.213, 0.4366, 0]}, "method": {"name": "r²SCAN supercell at one k-point, searched from several starting structures in PBEsol, corrected for its size, and set against HSE06's band edges, with the 4f electrons of Er held in the core, as many as Er³⁺ has", "program": "VASP 6.6.1, with our DFT code for the band edges and the permittivity, and pydefect 0.10.1 for the correction", "known_error": "This sort of defect wasn't checked systematically, but donors' levels deeper than 0.1 eV were 0.4 eV from measured ones on average, and anion vacancies' 0.6 eV; any level at which the 4f shell of Er gains or loses an electron is missing, and so is any charge that needs one; formation energies were 0.5 eV off for Schottky and Frenkel pairs, nearly all in halides, and a like calculation of neutral oxygen vacancies was 0.8 eV off."}, "notes": ["The 4f electrons of Er are held in the core, so any band edge, level or trapping that they would bring is left out.", "The remaining notes are on the crystal's structure and ground state.", "The gap in r²SCAN is typically 20 to 30% too narrow, by our tests."], "caution": "Some of these results are doubtful; see the notes after them.", "structure": {"cell": {"a": 6.567, "b": 14.654, "c": 3.807}, "sites": [["Y", "4g", 0.213, 0.4366, 0], ["Y", "4g", 0.2849, 0.1552, 0], ["N", "4g", 0.1231, 0.5835, 0], ["S", "2a", 0, 0, 0], ["S", "4g", 0.2974, 0.7972, 0]], "relaxed_in": "r²SCAN", "starting_structure": "a calculated one from the Materials Project"}, "values": {"host_band_gap_eV": 2.13, "stable_charges": null, "transition_levels": [{"charges": "+3/+2", "above_valence_band_eV": null, "below_conduction_band_eV": null}, {"charges": "+2/0", "above_valence_band_eV": null, "below_conduction_band_eV": null}], "formation_energy_with_fermi_level_at_valence_band_top_eV": {"+4": -1.18, "+3": -1.3, "+2": null, "+1": -0.12, "0": 0.17}, "formation_energy_with_fermi_level_in_mid_gap_eV": 0.17, "growth_for_these_energies": {"favours_the_defect": "most", "chemical_potentials_from_elements_at_0_K_eV": {"Er": -3.12, "Y": -2.89}, "in_equilibrium_with": ["the phases into which the crystal would decompose, in its place", "solid YN from the Materials Project", "solid ErY₅N₆ from Alexandria"]}, "unpaired_electrons_outside_4f_shells": {"+3": 1, "+2": 0, "0": 0}}, "ground_state": {"method": "r²SCAN", "program": "our DFT code", "energy_above_hull_meV_per_atom": 42, "magnetic_order": "none"}, "notes_on_the_results": {"notes": ["Charges from +4 to −2 were calculated, in a supercell of 72 atoms whose images lie 10.1 Å apart. There, at one mean-value k-point, away from Γ, VASP relaxed 24 defect structures with PBEsol, and then, with r²SCAN, the best at each charge that the defect held. A relaxation stops, often at its first step in the second functional, once it is predicted to gain under 4 meV more in the first or 8 meV in the second, and that gain is counted. One that runs out of steps may have up to 50 meV left. The size correction (after Kumagai and Oba) uses a static permittivity of 14.9 to 16.5 by axis. Of two sites it is on the one that is lowest at a charge of 0, by 0.07 eV in PBEsol. Its other charges were started only there, and on another site its levels may differ.", "Aligned by the mean electrostatic potential, HSE06's valence-band top lies 0.49 eV below r²SCAN's, and its conduction-band bottom 0.13 eV above r²SCAN's, whose gap is 1.51 eV with the supercell's settings. Unless it is said below, a deep level stays put while those edges move, so its depth changes by that edge's shift.", "At a charge of 0, it has 2 N at 2.20 Å and 4 S at 2.78 to 2.83 Å, where Y had 2 N at 2.23 Å and 4 S at 2.79 to 2.84 Å. At a charge of +3, with one unpaired electron and 79% of the atoms' spin on two N, it has 2 N at 2.23 Å and 4 S at 2.64 to 2.71 Å, where Y had 2 N at 2.23 Å and 4 S at 2.79 to 2.84 Å, and lies 0.5 Å off the site, and 2 N atoms have moved 0.9 to 1.0 Å off their sites, and two N have formed a bond of 1.39 Å.", "These energies put the crystal 20 meV per atom above its competing phases of other formulas, which is within the functional's error, so it is taken as level with them, which narrows the chemical potentials' range or fixes them.", "The following capture's numbers are only for information, and aren't settled, since the energy of one of its two charges isn't. At a charge of +3 the defect can capture an electron from the conduction-band bottom, which frees 1.51 eV. The atoms then move, by 3.0 amu^½ Å in mass-weighted distance, and give 0.58 eV to phonons, so the emission peaks at 0.93 eV. Of that relaxation, 0.14 eV is the correction for the cell's size, mostly for the ions' polarisation beyond it. The motion and its forces are only those within the cell. By the forces that set off that motion, the phonons' mean energy is 56 meV, and so the Huang–Rhys factor is 10. That makes the band 0.42 eV wide at half its height in the cold, and 0.47 eV at 300 K. The two states' parabolas cross 0.38 eV up, which is the classical barrier to capture without light. Any error in HSE06's gap passes into these energies. This capture is at the level (+3/+2), 0.62 eV above the valence-band top and 1.51 eV below the conduction-band bottom. That isn't among the levels above, since the state at a charge of +2 misses being stable by 0.12 eV where it comes nearest. In that state, it has 2 N at 2.20 Å and 4 S at 2.66 to 2.73 Å, where Y had 2 N at 2.23 Å and 4 S at 2.79 to 2.84 Å, and lies 0.4 Å off the site, and one N atom has moved 1.2 Å off its site, and two N have formed a bond of 1.47 Å.", "The closed shell at a charge of +2 came out unstable beside a stable open one, from whose structure it wasn't started. So a lower form or spin of it may have been missed, and its energy and levels aren't settled.", "These numbers aren't settled, and are only for information. The charges that came out stable are +3 and 0. With the Fermi level at the valence-band top, the formation energy came out at −0.68 eV at a charge of +2. Counted from the valence-band top, the runs put the level (+3/0) at 0.49 eV.", "N₂ is taken as no richer than at 1000 K and 1 bar, and all else is at 0 K. With the Fermi level less than 0.43 eV above the valence-band top its energy is below zero, so it would form until it had pushed the Fermi level back.", "The size correction reaches 1.5 eV, so the energy at a charge of +4 is less sure. An electron that might trap itself beside it wasn't sought. Only the nearest neighbours are listed, so longer bonds may be left out.", "The remaining notes are on the crystal's structure and ground state.", "The crystal lies 42 meV per atom above another structure of this formula, one from the Materials Project in space group C2/m."]}, "run_times": {"this_property": ["Our DFT code, r²SCAN single point (18 atoms, 24 k-points): 20 s on 4 vCPUs (Intel Xeon).", "Our DFT code, HSE06 single point with band energies (18 atoms, 40 k-points, bands at 3 k-points): 3.3 min on 16 vCPUs (Intel Xeon).", "Our DFT code, r²SCAN single point with band energies (18 atoms, 64 k-points, bands at 4 k-points): 29 s on 4 vCPUs (Intel Xeon).", "Our DFT code, r²SCAN DFPT Γ-point phonons, permittivity and Born charges with their ground state (18 atoms, 40 k-points, further k-points of its own for the field's response): 53 s on 16 vCPUs (Intel Xeon).", "pydefect, finite-size charge corrections, 32 runs: 2 to 8 s each on 4 vCPUs (AMD EPYC), summing to 96 s.", "Its runs, timed or not, include those on the perfect crystal, and any on an element, but not those behind its hull of competing phases."]}}